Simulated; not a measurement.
{"formula": "Zr2ZnGe2", "space_group": "C2/m", "property": "electric field gradients and quadrupole couplings", "method": {"name": "r²SCAN", "program": "dft", "known_error": "In our tests on 74 crystals, 83 quadrupole couplings of various elements lay typically 10% from the measured ones, and within 25% four times in five, though small ones can be far off."}, "notes": ["The gradients are for atoms at rest. Vzz is the tensor's principal value of largest size. A coupling is the size of eQVzz/h, for the isotope's tabulated quadrupole moment Q (Stone, IAEA, INDC(NDS)-0833, 2021). A site's number counts its element's sites in the structure's order."], "caution": "Some of these results are doubtful; see the notes after them.", "values": {"sites": {"Zr1": {"Vzz_1e21_V_per_m2": -4.45, "asymmetry": 0.04, "isotope": "91Zr", "quadrupole_coupling_size_MHz": 18.9, "highest_NQR_line_MHz": 5.68}, "Zr2": {"Vzz_1e21_V_per_m2": -0.44, "asymmetry": 0.45, "isotope": "91Zr", "quadrupole_coupling_size_MHz": 1.88, "highest_NQR_line_MHz": 0.543}, "Zn": {"Vzz_1e21_V_per_m2": 2.6, "asymmetry": 0.3, "Vzz_axis": "at 60° to its shortest bond (to Ge)", "isotope": "67Zn", "quadrupole_coupling_size_MHz": 7.67, "highest_NQR_line_MHz": 2.26}, "Ge1": {"Vzz_1e21_V_per_m2": 9.98, "asymmetry": 0.1, "isotope": "73Ge", "quadrupole_coupling_size_MHz": 47.3, "highest_NQR_line_MHz": 7.87}, "Ge2": {"Vzz_1e21_V_per_m2": 6.45, "asymmetry": 0.92, "isotope": "73Ge", "quadrupole_coupling_size_MHz": 30.6, "highest_NQR_line_MHz": 4.72}}}, "structure": {"cell": {"a": 10.353, "b": 3.917, "c": 9.764, "beta": 116.05}, "sites": [["Zr", "4i", 0.0135, 0, 0.1772], ["Zr", "4i", 0.1908, 0, 0.6071], ["Zn", "4i", 0.2976, 0, 0.171], ["Ge", "4i", 0.3578, 0, 0.9373], ["Ge", "4i", 0.4595, 0, 0.6063]], "relaxed_in": "r²SCAN", "starting_structure": "a calculated one from the Alexandria database"}, "ground_state": {"method": "r²SCAN", "program": "dft", "energy_above_hull_meV_per_atom": 40, "magnetic_order": "none"}, "notes_on_the_results": {"notes": ["At Zr1, Zr2, Ge1 and Ge2, a coarser mesh of k-points may change the gradient by up to a quarter, or by 0.04 × 10²¹ V/m² where it is small.", "Where the asymmetry is near 1, Vzz's sign and axis say little."]}, "run_times": {"this_property": ["r²SCAN single point with electric field gradients, 2 runs (10 atoms): 22 s (1,080 k-points) and 42 s (2,688 k-points) on 16 vCPUs (AMD EPYC)."]}}